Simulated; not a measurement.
{"formula": "CdCrO4", "space_group": "Cmcm", "property": "Bader charges", "method": {"name": "r²SCAN, with Bader's analysis of the density", "program": "our DFT code", "known_error": "In our tests on over 100 crystals, our DFT code's and VASP's mean charges of an element differed by 0.01 e in the median, and by about 0.3 e at most, in perchlorates, where our DFT code's match a calculation with all the electrons."}, "notes": ["Sites are numbered by element in the order of the structure's list, and are given only where an element's atoms differ by 0.05 e or more.", "A Bader charge is not an oxidation state: in a salt it's usually smaller, and in an alloy it also counts how the atoms share the space.", "Our own script averages the atoms' charges, and gives any maximum of the density on a bond between two like atoms of a non-metal or metalloid to those atoms.", "The remaining notes are on the crystal's structure and ground state.", "The gap in r²SCAN is typically 20 to 30% too narrow, by our tests."], "structure": {"cell": {"a": 5.678, "b": 8.697, "c": 6.963}, "sites": [["Cd", "4a", 0, 0, 0], ["Cr", "4c", 0, 0.361, 0.25], ["O", "8f", 0, 0.2555, 0.0596], ["O", "8g", 0.2424, 0.4709, 0.25]], "relaxed_in": "r²SCAN", "starting_structure": "a calculated one from the Materials Project"}, "values": {"mean_charges_e": {"Cd": 1.46, "Cr": 2.2, "O": -0.92}, "charges_of_unlike_sites_e": {"O1": -0.85, "O2": -0.99}, "mean_basin_volumes_Å3": {"Cd": 14.2, "Cr": 7.3, "O": 15.9}}, "ground_state": {"method": "r²SCAN", "program": "our DFT code", "energy_above_hull_meV_per_atom": 0, "magnetic_order": "none"}, "run_times": {"this_property": ["Our DFT code, r²SCAN single point with Bader charges (12 atoms, 240 k-points): 14 s on 4 vCPUs (AMD EPYC)."]}}